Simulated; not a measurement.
{"what": "The least recoil energy that knocks Al(NH₃) off a surface, as in sputtering and in the ion step of plasma atomic layer etching", "surface": "AlN(0001), with NH₂ on three in four of the top Al atoms and NH₃ on the rest", "kick": "It's given to the group Al(NH₃), led by its Al, along the outward normal. All its atoms get the same velocity, whereas a real collision usually hits one. Of a recoil of the Al alone, only 61% would be the motion of the group as a whole, so its threshold could be quite different.", "series": "Other records change the material, its ending, the modifier, its coverage, the kicked atoms or the angle.", "method": "Born–Oppenheimer molecular dynamics in plane-wave PAW DFT, with r²SCAN in VASP, a cutoff of 400 eV and no dipole correction. It has Γ alone, Gaussian smearing of 0.08 eV, whose free energy it follows, and the PAW files Al, H and N.", "search": "The kicked atoms are given one common velocity, and the rest start still, at 0 K. Velocity Verlet moves them on VASP's forces, with no thermostat and a time step that keeps each move under about 0.1 Å. As bonds stretch, the electrons are solved again from spin-polarised starts, and a lower state is taken. A trial near the threshold then goes back to about where that state became the lower. The energy that it still gains is added to the outward motion of the kicked atoms and their ligands. A trial ends once the leading atom has turned back, or has come clear, with whatever it carries, by 2.5 Å more than the covalent radii's sum and at least 4 Å, or by 0.8 Å less once it's over the whole slab and pulled by under 0.2 eV/Å. One that does neither in 1.6 ps or 700 steps, or that nears the slab's next image, counts as not leaving. One that is clear counts as leaving if it has energy to spare. That is its kinetic energy along the normal, less the binding that remains and the numerical drift of the total energy, of which a hot molecule, or one with atoms that weren't kicked, is charged only its rise's share. The binding comes from the slab and the fragment calculated apart, each neutral and as it stands. Kicks are tried until one that takes it off and one that doesn't lie within 6%. That assumes that a stronger kick never does less, which can fail where the atom runs into others or can take them with it. Where that seemed likely, a weaker kick was tried too.", "limits": "This is one site and one direction, and counts only the first flight. What leaves is taken to be neutral, and the electrons stay in their lowest state that was found. Their total spin is free to change, which a real flight may be too quick for, and would then cost more. There are no vibrations, which would spread the threshold, and no spin–orbit coupling, which would lower it for a heavy open-shell atom. It isn't the ion energy at which sputtering begins, since an ion passes on only part of its energy, and that has to be turned outwards.", "check_against_measurements": "Three thresholds in r²SCAN were checked against electron-beam damage. A threshold's largest part is the energy to free an atom, which was checked by 24 elements' cohesive energies, without zero-point or spin–orbit terms. In r²SCAN those are a mean of 0.36 eV (6%) off, and the differences between elements 0.51 eV (25%), of which 94% have the right sign. The three thresholds meet the marks that were set beforehand, and those differences miss theirs, of 20%. Neither check has a surface of this sort, so it's unchecked.", "slab": "Al₄₈H₃₆N₆₀, over 100 Å². The slab was cut from the bulk crystal, with 4 bilayers, and H on three in four of the back's N atoms, which fills its bands. The lowest 2 bilayers and those H are held. The best arrangements from annealing with the learned potential PET-MAD-S were at most 0.01 eV lower in DFT. The slab is undoped, so the field of the crystal's spontaneous polarisation isn't screened by carriers. Its lowest empty level lies at its back, which narrows its gap and can take an adsorbate's electron. Its lattice is r²SCAN+rVV10's, from our DFT code. Its free atoms were relaxed in r²SCAN in VASP, to a largest force of 0.03 eV/Å.", "threshold_in_r²SCAN": {"eV": 23.1, "between_eV": [22.43, 23.66], "found": "where the spare energy vanishes, by interpolation", "the_Al_leaves_just_above_it_as": "Al"}, "doubts": ["Some of these results are doubtful; see the notes after them."], "the_kicked_atoms": {"about": "In r²SCAN, before the kick. Bonds are judged by distance, up to 1.25 times the covalent radii's sum, but none is counted between a compound's cations, and only one for an H on a non-metal. Bader's charges scatter by about 0.1 e between like atoms.", "kicked_mass_Da": 44.0, "depth_of_the_Al_under_the_highest_atom_Å": 2.54, "bonds_to_the_rest_Å": {"Al–N": [1.87, 1.87, 1.87]}, "bonds_within_the_group_Å": {"Al–N": [1.93], "N–H": [1.03, 1.03, 1.05]}, "Bader_charges_e": {"the_kicked_Al": 2.4, "the_whole_group": 2.34, "mean_of_the_atoms_that_hold_it": {"N": -2.39}}, "the_slab's_gap_on_these_k_points_eV": 3.3}, "frozen_removal_energy": {"about": "The energy to take the kicked atoms far away with every atom frozen, theirs and the slab's, as single points on the r²SCAN structure. The slab and the free atoms are each neutral, and each the lowest that a few starting spins led to. The other methods start from r²SCAN's electronic states, and only rVV10 has long-range dispersion. Nothing relaxes, so it's more than a desorption energy.", "eV": {"r²SCAN": 14.05, "r²SCAN+rVV10": 14.44, "PBEsol": 14.04, "RPBE": 12.12, "HSE06": 14.08}, "the_methods": "agree that it costs energy", "spread_eV": 2.31, "spread_%_of_r²SCAN's": 16.4, "moments_in_r²SCAN_μB": {"free Al(NH₃)": 1, "the slab that is left": 3.0}}, "trials_in_r²SCAN": [{"kick_eV": 19.97, "outcome": "the Al turned back", "kicked_atoms_that_tore_off_the_Al": ["NH₃"], "others_that_flew_clear_and_were_taken_out": ["NH₃, with 4.72 eV along the normal"], "after_fs": 136, "steps_calculated": 116, "highest_rise_of_the_group's_centre_Å": 4.43, "gained_by_changes_of_spin_state_eV": 0.03, "drift_of_the_total_energy_%_of_the_kick": 1.6}, {"kick_eV": 22.43, "outcome": "Al comes clear, but would fall back", "kicked_atoms_that_tore_off_the_Al": ["NH₃"], "others_that_flew_clear_and_were_taken_out": ["NH₃, with 5.92 eV along the normal"], "after_fs": 142, "steps_calculated": 127, "highest_rise_of_the_group's_centre_Å": 5.71, "kinetic_energy_along_the_normal_eV": 0.24, "binding_that_remains_eV": 0.27, "spare_eV": -0.35, "gained_by_changes_of_spin_state_eV": 0.01, "drift_of_the_total_energy_%_of_the_kick": 1.4}, {"kick_eV": 23.66, "outcome": "Al leaves", "kicked_atoms_that_tore_off_the_Al": ["NH₃"], "others_that_flew_clear_and_were_taken_out": ["NH₃, with 6.44 eV along the normal"], "after_fs": 113, "steps_calculated": 108, "highest_rise_of_the_group's_centre_Å": 5.72, "kinetic_energy_along_the_normal_eV": 0.98, "binding_that_remains_eV": 0.46, "spare_eV": 0.29, "gained_by_changes_of_spin_state_eV": 0.03, "drift_of_the_total_energy_%_of_the_kick": 1.0}, {"kick_eV": 24.96, "outcome": "Al leaves", "kicked_atoms_that_tore_off_the_Al": ["NH₃"], "others_that_flew_clear_and_were_taken_out": ["NH₃, with 7.05 eV along the normal"], "after_fs": 105, "steps_calculated": 106, "highest_rise_of_the_group's_centre_Å": 5.97, "kinetic_energy_along_the_normal_eV": 1.78, "binding_that_remains_eV": 0.25, "spare_eV": 1.27, "gained_by_changes_of_spin_state_eV": 0.03, "drift_of_the_total_energy_%_of_the_kick": 1.1}], "the_slowest_flight_that_left": {"about": "In r²SCAN, after the kick of 23.66 eV. The rise, the kinetic energy and the pull are along the normal, for the centre of mass of the kicked atoms with any ligands that hung on them, less any that have broken away. Their moment is that within the PAW spheres, which hold only part of it.", "columns": ["fs", "rise_Å", "kinetic_energy_eV", "the_cell's_potential_energy_eV", "pull_back_eV_per_Å", "moment_μB"], "rows": [[5.31, 0.53, 22.05, 1.59, 5.44, 0.0], [10.67, 1.04, 18.77, 4.58, 6.89, 0.0], [15.98, 1.5, 15.71, 7.23, 6.21, 0.0], [22.75, 2.04, 12.74, 9.93, 4.96, 0.0], [30.12, 2.56, 11.09, 11.52, 2.13, 0.28], [37.37, 3.06, 10.1, 11.74, 1.77, 0.2], [44.68, 3.54, 9.52, 12.28, 0.76, 0.0], [52.27, 4.02, 9.11, 11.94, 1.05, 0.0], [60.22, 4.52, 8.52, 12.16, 1.3, 0.0], [88.57, 5.04, 1.38, 14.68, 0.96, 0.05], [105.07, 5.52, 1.06, 14.38, 0.48, 0.09]], "hardest_pull_eV_per_Å": 6.89, "at_a_rise_of_Å": 1.04, "as_Al_comes_clear": {"angle_from_the_normal_deg": 5, "kinetic_energy_of_its_sideways_motion_eV": 0.01, "kinetic_energy_of_the_slab_eV": 2.08, "largest_move_of_an_atom_of_the_slab_Å": 0.76}}, "tests_of_the_method": {"The frozen removal energy in r²SCAN on a shifted 2×2 mesh": {"eV": 14.1, "difference_eV": 0.05, "difference_%": 0.4}}, "structure": {"about": "In Å, with atoms counted from 0.", "cell": [[10.752, 0.0, 0.0], [-5.376, 9.311, 0.0], [0.0, 0.0, 25.5]], "symbols": ["N", "N", "N", "N", "N", "N", "N", "N", "N", "N", "N", "N", "Al", "Al", "Al", "Al", "Al", "Al", "Al", "Al", "Al", "Al", "Al", "Al", "N", "N", "N", "N", "N", "N", "N", "N", "N", "N", "N", "N", "Al", "Al", "Al", "Al", "Al", "Al", "Al", "Al", "Al", "Al", "Al", "Al", "N", "N", "N", "N", "N", "N", "N", "N", "N", "N", "N", "N", "Al", "Al", "Al", "Al", "Al", "Al", "Al", "Al", "Al", "Al", "Al", "Al", "N", "N", "N", "N", "N", "N", "N", "N", "N", "N", "N", "N", "Al", "Al", "Al", "Al", "Al", "Al", "Al", "Al", "Al", "Al", "Al", "Al", "H", "H", "H", "H", "H", "H", "H", "H", "H", "N", "H", "H", "H", "N", "H", "H", "N", "H", "H", "N", "H", "H", "N", "H", "H", "N", "H", "H", "H", "N", "H", "H", "N", "H", "H", "H", "N", "H", "H", "N", "H", "H", "N", "H", "H", "N", "H", "H"], "positions": [[-0.896, 4.656, 3.023], [-0.897, 7.76, 3.023], [-3.583, 9.31, 3.023], [1.793, 3.106, 3.022], [1.793, 6.206, 3.022], [4.48, 1.552, 3.023], [4.478, 4.656, 3.022], [4.48, 7.759, 3.023], [7.169, 0.002, 3.022], [7.169, 3.103, 3.022], [-3.583, 6.209, 3.023], [9.854, 1.552, 3.022], [-1.755, 6.144, 3.587], [3.621, 0.063, 3.587], [0.896, 1.552, 3.617], [0.823, 4.656, 3.587], [0.896, 7.76, 3.617], [3.62, 3.04, 3.587], [3.62, 6.271, 3.587], [3.621, 9.248, 3.587], [6.199, 1.552, 3.587], [6.272, 4.656, 3.617], [6.199, 7.759, 3.587], [-1.755, 3.167, 3.587], [-1.792, 6.208, 5.482], [3.584, 0.0, 5.482], [0.896, 1.552, 5.482], [0.896, 4.656, 5.482], [0.896, 7.759, 5.482], [3.584, 3.104, 5.482], [3.584, 6.208, 5.482], [8.96, 0.0, 5.482], [6.272, 1.552, 5.482], [6.272, 4.656, 5.482], [-4.48, 7.759, 5.482], [-1.792, 3.104, 5.482], [-0.896, 4.656, 6.07], [-0.896, 7.759, 6.07], [1.792, 0.0, 6.07], [1.792, 3.104, 6.07], [1.792, 6.208, 6.07], [4.48, 1.552, 6.07], [4.48, 4.656, 6.07], [4.48, 7.759, 6.07], [7.168, 0.0, 6.07], [7.168, 3.104, 6.07], [-3.584, 6.208, 6.07], [-0.896, 1.552, 6.07], [-0.895, 4.654, 7.961], [-0.889, 7.757, 7.949], [1.79, 0.007, 7.949], [1.787, 3.103, 7.955], [1.794, 6.212, 7.955], [4.48, 1.554, 7.961], [4.483, 4.652, 7.955], [4.478, 7.759, 7.961], [1.788, 9.31, 7.956], [7.168, 3.108, 7.956], [7.162, 6.203, 7.949], [-0.892, 1.549, 7.956], [-1.798, 6.212, 8.554], [-1.793, 9.304, 8.554], [0.895, 1.554, 8.584], [0.903, 4.661, 8.568], [0.898, 7.759, 8.584], [3.576, 3.107, 8.568], [3.585, 6.199, 8.568], [8.954, 0.003, 8.568], [6.278, 1.556, 8.568], [6.271, 4.654, 8.584], [-4.473, 7.762, 8.554], [8.96, 3.097, 8.568], [-1.805, 6.212, 10.432], [-1.79, 9.298, 10.432], [0.896, 1.554, 10.466], [0.902, 4.675, 10.457], [0.897, 7.758, 10.466], [3.564, 3.099, 10.457], [3.598, 6.193, 10.456], [3.572, 9.308, 10.456], [6.275, 1.564, 10.456], [6.271, 4.655, 10.466], [-4.47, 7.768, 10.432], [-1.783, 3.095, 10.456], [-0.9, 4.665, 10.973], [-0.897, 7.749, 11.064], [1.801, 0.004, 11.064], [1.768, 3.11, 11.086], [1.81, 6.225, 11.086], [4.473, 1.544, 10.973], [4.486, 4.632, 11.085], [4.49, 7.758, 10.972], [7.154, 0.004, 11.09], [7.179, 3.113, 11.09], [7.159, 6.214, 11.064], [9.859, 1.538, 11.09], [-0.885, 7.759, 2.0], [1.787, 0.009, 2.0], [1.786, 3.095, 2.0], [1.787, 6.216, 2.0], [4.49, 4.656, 2.0], [1.787, 9.303, 2.0], [7.163, 3.113, 2.0], [7.163, 6.199, 2.0], [-0.886, 1.552, 2.0], [-0.942, 4.752, 12.904], [-0.872, 5.763, 13.175], [-1.846, 4.36, 13.213], [-0.163, 4.192, 13.273], [-0.852, 7.636, 12.929], [-0.023, 8.149, 13.241], [-1.62, 8.108, 13.401], [1.877, 0.102, 12.929], [-3.527, 8.513, 13.403], [1.019, 0.567, 13.24], [1.576, 3.164, 12.931], [1.888, 2.39, 13.51], [1.786, 4.036, 13.404], [1.949, 6.366, 12.932], [1.121, 6.491, 13.505], [2.592, 5.745, 13.411], [4.419, 1.467, 12.904], [4.514, 2.423, 13.271], [3.509, 1.022, 13.175], [5.21, 0.882, 13.215], [4.534, 4.438, 12.931], [3.669, 4.188, 13.398], [5.044, 5.098, 13.51], [4.584, 7.749, 12.904], [3.709, 7.353, 13.27], [5.425, 7.183, 13.174], [4.696, 8.727, 13.215], [7.0, 0.057, 12.937], [1.983, 8.586, 13.474], [7.173, 0.93, 13.421], [7.298, 3.223, 12.937], [6.437, 3.31, 13.469], [7.961, 2.637, 13.429], [7.035, 6.231, 12.929], [7.063, 5.257, 13.243], [-2.925, 6.661, 13.403], [9.891, 1.379, 12.937], [-0.358, 2.082, 13.471], [9.049, 1.096, 13.425]], "held_atoms": [0, 1, 2, 3, 4, 5, 6, 7, 8, 9, 10, 11, 12, 13, 14, 15, 16, 17, 18, 19, 20, 21, 22, 23, 24, 25, 26, 27, 28, 29, 30, 31, 32, 33, 34, 35, 36, 37, 38, 39, 40, 41, 42, 43, 44, 45, 46, 47, 96, 97, 98, 99, 100, 101, 102, 103, 104], "kicked_atoms": [84, 105, 106, 107, 108], "direction_of_the_kick": [0, 0, 1], "moves_of_over_0.2_Å_by_the_end_of_the_trial_at_23.66_eV": {"N 72": [-0.16, 0.23, 0.03], "N 75": [0.26, 0.05, -0.02], "N 83": [-0.12, -0.26, 0.0], "Al 84": [-0.08, 0.01, 5.72], "Al 85": [0.03, -0.13, 0.19], "N 105": [-0.05, 0.11, 5.9], "H 106": [-0.11, 0.02, 6.06], "H 107": [0.03, 0.05, 6.01], "H 108": [-0.05, 0.19, 5.99], "N 109": [0.07, -0.19, 0.16], "H 110": [-0.04, -0.07, 0.2], "H 111": [-0.02, -0.36, 0.15], "H 113": [0.23, 0.16, 0.15], "N 115": [-0.32, 0.18, 0.06], "H 116": [-0.15, 0.45, 0.22], "H 117": [-0.6, 0.29, -0.18], "H 127": [0.08, -0.19, 0.04], "N 135": [0.33, 0.09, 0.06], "H 136": [0.57, -0.11, 0.32], "H 137": [0.61, 0.4, -0.22], "H 140": [-0.24, 0.14, 0.1], "H 142": [0.07, -0.01, -0.21]}}, "notes_on_the_results": {"doubts": ["A kick of 19.97 eV already tears NH₃ off the Al, which stays. So the kick that the Al needs doesn't show how strongly it's held."]}, "run_times": ["r²SCAN relaxation in VASP (144 atoms): 316 s on 32 vCPUs (AMD EPYC).", "single point in VASP (r²SCAN), 7 runs (139 to 144 atoms): 96 to 791 s each on 32 vCPUs (AMD EPYC, Intel Xeon).", "single points of a free atom or molecule in VASP, in several spin states (r²SCAN), 2 runs (1 to 5 atoms): 30 to 52 s each on 16 vCPUs (AMD EPYC).", "a leg of a r²SCAN trajectory in VASP, 9 runs (144 atoms): 925 to 4,688 s each on 32 vCPUs (AMD EPYC, Intel Xeon).", "single points in VASP (r²SCAN, r²SCAN+rVV10, PBEsol, RPBE), 2 runs (139 to 144 atoms): 96 to 363 s each on 32 vCPUs (AMD EPYC, Intel Xeon).", "single points of a free atom or molecule in VASP, in several spin states (r²SCAN, r²SCAN+rVV10, PBEsol, RPBE) (5 atoms): 55 s on 16 vCPUs (AMD EPYC).", "r²SCAN single point in VASP, with Bader's charges by critic2 (144 atoms): 103 s on 32 vCPUs (Intel Xeon).", "single points in VASP (r²SCAN, HSE06), 2 runs (139 to 144 atoms): 376 to 785 s each on 32 vCPUs (AMD EPYC, Intel Xeon).", "single points of a free atom or molecule in VASP, in several spin states (r²SCAN, HSE06) (5 atoms): 84 s on 16 vCPUs (AMD EPYC)."]}